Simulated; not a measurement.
{"formula": "TlHg2MnCl8", "space_group": "P-1", "property": "magnetic ground state among collinear orders", "method": {"name": "r²SCAN+U+rVV10 (U = 1.7 eV on Mn)", "program": "dft", "known_error": "On oxides and halides with a U in our tests, it told rightly whether a magnet has a net moment or is an antiferromagnet in 158 of 184, missed measured ordered moments by 0.3 μB on average, and gave an order to 10 of 11 that really have none. Its competing phases and elements may have used any of our builds. Put on one zero, their energies agreed within 0.13 meV per atom in nine of ten, but about one magnetic run in fifty ended in another state."}, "notes": ["The moments are spins alone, and a site's is that within a sphere whose radius is about 0.4 of its atom's shortest bond.", "A label such as Cl1 counts that element's sites, in the structure's order.", "The values with spin–orbit coupling rest on a further run, with no atom moved and the spins started along c. All the others leave it out.", "In our tests on five chlorides and bromides, the gap in r²SCAN with a U was up to 1.5 eV too narrow."], "caution": "Some of these results are doubtful; see the notes after them.", "values": {"magnetic_order": "antiferromagnetic", "kind_of_order_is_decided_in_this_method": true, "net_moment_μB_per_formula_unit": 0.0, "site_moments_μB": {"Mn": [3.74, -3.74], "Cl1": [0.03, -0.03], "Cl2": [0.04, -0.04], "Cl3": [0.04, -0.04]}, "with_spin_orbit": {"sizes_of_spin_moments_μB": {"Mn": 3.74}}, "without_it_on_the_same_k_points": {"sizes_of_spin_moments_μB": {"Mn": 3.74}}, "list_of_orders": [{"order": "the ground state's order (spins opposed in none of the Mn–Mn pairs at 6.13 Å, all at 6.33 Å and all at 8.54 Å)", "energy_meV_per_magnetic_atom": -1.0}, {"order": "spins opposed in all of the Mn–Mn pairs at 6.13 Å, none at 6.33 Å and all at 8.54 Å", "energy_meV_per_magnetic_atom": -0.8}, {"order": "spins opposed in none of the Mn–Mn pairs at 6.13 Å, all at 6.33 Å and none at 8.54 Å", "energy_meV_per_magnetic_atom": -0.7}, {"order": "spins opposed in all of the Mn–Mn pairs at 6.13 Å, none at 6.33 Å and none at 8.54 Å", "energy_meV_per_magnetic_atom": -0.6}, {"order": "parallel spins", "energy_meV_per_magnetic_atom": 0}]}, "structure": {"cell": {"a": 6.331, "b": 6.133, "c": 8.783, "alpha": 112.89, "beta": 92.53, "gamma": 101.64}, "sites": [["Tl", "1a", 0, 0, 0], ["Hg", "2i", 0.4671, 0.721, 0.2261], ["Mn", "1b", 0, 0, 0.5], ["Cl", "2i", 0.0673, 0.6542, 0.2249], ["Cl", "2i", 0.2325, 0.8938, 0.6596], ["Cl", "2i", 0.2847, 0.2649, 0.4724], ["Cl", "2i", 0.506, 0.2876, 0.0897]], "relaxed_in": "r²SCAN+U+rVV10 (U = 1.7 eV on Mn)", "starting_structure": "a calculated one from the Alexandria database"}, "ground_state": {"method": "r²SCAN+U+rVV10", "program": "dft", "energy_above_hull_meV_per_atom": 65}, "notes_on_the_results": {"notes": ["By their coarse meshes of k-points, the list's energies can be several meV off.", "The crystal's relaxation moved far from the starting structure.", "Spins are parallel out to 6.13 Å, and opposed in all of the Mn–Mn pairs at 6.33 Å and in all at 7.88 Å. The spins form alternating (1 0 −1) layers, 5.2 Å apart. With its spins parallel, the net moment is 4.00 μB per formula unit, which counts the spin outside the spheres too.", "This is the lowest state found from 12 collinear starts. The list's distances and energies, per Mn, are from rougher runs with fewer k-points, on the structure relaxed from parallel spins. With the full k-points, and relaxed only where that promised a gain, this state lies 1.0 meV per Mn below parallel spins. Relaxing this order promised next to no gain, so its structure is the one to which the parallel start relaxed. The list leaves out further states, from −0.6 up.", "The electrons with a U may settle in several states, and this is the lowest that a search found in this cell."]}}